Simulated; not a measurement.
{"formula": "Ag5Br6", "space_group": "C2/m", "property": "electric field gradients and quadrupole couplings", "method": {"name": "r²SCAN+rVV10", "program": "dft", "known_error": "In our tests on 74 crystals, 83 quadrupole couplings of various elements lay typically 10% from the measured ones, and within 25% four times in five, though small ones can be far off."}, "notes": ["The gradients are for atoms at rest. Vzz is the tensor's principal value of largest size. A coupling is the size of eQVzz/h, for the isotope's tabulated quadrupole moment Q (Stone, IAEA, INDC(NDS)-0833, 2021). A site's number counts its element's sites in the structure's order."], "caution": "Some of these results are doubtful; see the notes after them.", "structure": {"cell": {"a": 7.075, "b": 11.697, "c": 7.077, "beta": 112.75}, "sites": [["Ag", "2a", 0, 0, 0], ["Ag", "4g", 0, 0.3316, 0], ["Ag", "4h", 0, 0.1689, 0.5], ["Br", "4i", 0.2465, 0, 0.7487], ["Br", "8j", 0.2521, 0.1648, 0.2519]], "relaxed_in": "r²SCAN+rVV10", "starting_structure": "a calculated one from the Alexandria database"}, "values": {"sites": {"Ag1": {"Vzz_1e21_V_per_m2": -3.17, "asymmetry": 0.33}, "Ag2": {"Vzz_1e21_V_per_m2": 0.97, "asymmetry": 0.25}, "Ag3": {"Vzz_1e21_V_per_m2": -1.29, "asymmetry": 0.24}, "Br1": {"Vzz_1e21_V_per_m2": -19.0, "asymmetry": 0.03, "Vzz_axis": "towards a neighbouring Ag", "isotope": "79Br", "quadrupole_coupling_size_MHz": 142, "highest_NQR_line_MHz": 70.9}, "Br2": {"Vzz_1e21_V_per_m2": 16.1, "asymmetry": 0.24, "Vzz_axis": "towards a neighbouring Ag", "isotope": "79Br", "quadrupole_coupling_size_MHz": 120, "highest_NQR_line_MHz": 60.7}}}, "ground_state": {"method": "r²SCAN+rVV10", "program": "dft", "energy_above_hull_meV_per_atom": 0, "magnetic_order": "none"}, "notes_on_the_results": {"notes": ["By Löwdin's projections, Br1's p orbital along the axis of Vzz holds 1.92 electrons, and the two across it 1.79 each on average; Br2's p orbital along the axis of Vzz holds 1.76 electrons, and the two across it 1.87 each on average. These counts move charge from anions to cations, so they compare only between sites with like neighbours, and to about 0.03 electron. In our tests an imbalance of under 0.2 electron followed the gradient poorly.", "At Ag1, Ag2 and Ag3, a coarser mesh of k-points may change the gradient by up to a quarter, or by 0.04 × 10²¹ V/m² where it is small.", "The remaining notes are on the crystal's structure and ground state.", "By the formula's charges, there are holes on its Ag or its anions, which r²SCAN+rVV10 may spread too far. So the real crystal may have moments or a gap, as most other salts with such holes do in our calculations."]}, "run_times": {"this_property": ["r²SCAN+rVV10 single point with electric field gradients, 2 runs (11 atoms): 21 s (360 k-points) and 24 s (800 k-points) on 16 vCPUs (Intel Xeon).", "r²SCAN+rVV10 single point (11 atoms, 360 k-points): 16 s on 16 vCPUs (Intel Xeon).", "Together these used 16 vCPU-minutes."]}}